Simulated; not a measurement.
{"formula": "CaPdF5", "space_group": "C2/c", "property": "electric field gradients and quadrupole couplings", "method": {"name": "r²SCAN", "program": "dft", "known_error": "In our tests on 74 crystals, none a known magnet or with a U, 83 quadrupole couplings lay typically 10% from the measured ones, but small ones can be far off, and in four salts with nearly degenerate d orbitals Fe's Mössbauer splittings were mostly 1.6 to 3 times too large."}, "notes": ["The gradients are for atoms at rest. Vzz is the tensor's principal value of largest size. A coupling is the size of eQVzz/h, for the isotope's tabulated quadrupole moment Q (Stone, IAEA, INDC(NDS)-0833, 2021). A site's number counts its element's sites in the structure's order.", "The gradients are those of the magnetic state, whose order, uneven filling of the orbitals or slight distortion can give a site a gradient or an asymmetry that the structure's symmetry forbids. Where it makes a site's atoms differ, the largest is given. An NQR line leaves out the hyperfine field of that order, which would split it.", "The remaining notes are on the crystal's structure and ground state.", "r²SCAN can choose the wrong magnetic order, or give one to a crystal that really has none."], "caution": "The crystal's structure or ground state is in some doubt; see the notes after the results.", "structure": {"cell": {"a": 9.207, "b": 6.43, "c": 8.121, "beta": 116.32}, "sites": [["Ca", "4e", 0, 0.4574, 0.25], ["Pd", "4a", 0, 0, 0], ["F", "4e", 0, 0.0972, 0.25], ["F", "8f", 0.0082, 0.3055, 0.972], ["F", "8f", 0.2338, 0.0145, 0.6202]], "relaxed_in": "r²SCAN", "starting_structure": "a guess, made by putting other elements into another crystal's structure, and relaxing or resizing it with learned potentials"}, "values": {"sites": {"Ca": {"Vzz_1e21_V_per_m2": -1.65, "asymmetry": 0.3, "Vzz_axis": "towards a neighbouring F", "isotope": "43Ca", "quadrupole_coupling_size_MHz": 1.63, "highest_NQR_line_MHz": 0.345}, "Pd": {"Vzz_1e21_V_per_m2": null}, "F1": {"Vzz_1e21_V_per_m2": 14.7, "asymmetry": 0.4}, "F2": {"Vzz_1e21_V_per_m2": 14.9, "asymmetry": 0.32}, "F3": {"Vzz_1e21_V_per_m2": 19.0, "asymmetry": 0.01}}}, "ground_state": {"method": "r²SCAN", "program": "dft", "energy_above_hull_meV_per_atom": 23, "magnetic_order": "antiferromagnetic"}, "notes_on_the_results": {"notes": ["In 10²¹ V/m², Vzz comes out as −16.1 (asymmetry 0.17) at Pd. That isn't given as a value, since it's what is left of large parts that cancel, on which our codes have disagreed.", "The remaining notes are on the crystal's structure and ground state.", "Without a U, the gap in r²SCAN of a compound with moments on an open d shell can be several times too narrow."]}, "run_times": {"this_property": ["r²SCAN single point with electric field gradients (14 atoms, 189 k-points, spin-polarised): 33 s on 16 vCPUs (AMD EPYC)."]}}